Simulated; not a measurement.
{"formula": "AgAu14Ge", "space_group": "Amm2", "property": "Mössbauer parameters", "of": {"nucleus": "197Au"}, "method": {"name": "r²SCAN", "program": "dft", "known_error": "Those of linear gold(I) were 11 to 38% too small, and those of square-planar gold(III) up to 1.9 mm/s off, most of all where the measured one is near zero."}, "notes": ["Spin–orbit coupling is left out, which can move the gradients at and beside Au. In our tests it moved some heavy elements' by next to nothing, and Bi's in Bi₂Se₃ by over half."], "caution": "Some of these results are doubtful; see the notes after them.", "structure": {"cell": {"a": 9.561, "b": 5.845, "c": 10.051}, "sites": [["Ag", "2a", 0, 0, 0], ["Au", "2b", 0.5, 0, 0.1595], ["Au", "2b", 0.5, 0, 0.6606], ["Au", "4c", 0.2483, 0, 0.8298], ["Au", "4c", 0.2499, 0, 0.3288], ["Au", "4d", 0, 0.2486, 0.251], ["Au", "4e", 0.5, 0.2499, 0.9106], ["Au", "8f", 0.2476, 0.2492, 0.5785], ["Ge", "2a", 0, 0, 0.5061]], "relaxed_in": "r²SCAN", "starting_structure": "a calculated one from the Alexandria database"}, "values": {"sites": {"Au1": {"isomer_shift_mm_per_s": null, "quadrupole_splitting_mm_per_s": 0.19, "Vzz_1e21_V_per_m2": 1.74, "asymmetry": 0.15, "Vzz_axis": "along a"}, "Au2": {"isomer_shift_mm_per_s": null, "quadrupole_splitting_mm_per_s": 0.29, "Vzz_1e21_V_per_m2": 2.74, "asymmetry": 0.05, "Vzz_axis": "along a"}, "Au3": {"isomer_shift_mm_per_s": null, "quadrupole_splitting_mm_per_s": 0.2, "Vzz_1e21_V_per_m2": 1.85, "asymmetry": 0.19, "Vzz_axis": "at 50° to its shortest bond (to Au)"}, "Au4": {"isomer_shift_mm_per_s": null, "quadrupole_splitting_mm_per_s": 0.6, "Vzz_1e21_V_per_m2": 5.58, "asymmetry": 0.29, "Vzz_axis": "along its bonds to Au and Ge"}, "Au5": {"isomer_shift_mm_per_s": null, "quadrupole_splitting_mm_per_s": 1.12, "Vzz_1e21_V_per_m2": 10.5, "asymmetry": 0.21, "Vzz_axis": "towards a neighbouring Ge"}, "Au6": {"isomer_shift_mm_per_s": null, "quadrupole_splitting_mm_per_s": 0.15}, "Au7": {"isomer_shift_mm_per_s": null, "quadrupole_splitting_mm_per_s": 0.58, "Vzz_1e21_V_per_m2": 5.35, "asymmetry": 0.39, "Vzz_axis": "at 14° to its shortest bond (to Ge)"}}}, "ground_state": {"method": "r²SCAN", "program": "dft", "energy_above_hull_meV_per_atom": 46, "magnetic_order": "none"}, "notes_on_the_results": {"notes": ["The parameters are for atoms at rest. Velocities are for the γ ray of 77.3 keV. The splitting has the sign of eQVzz, for the ground level's tabulated quadrupole moment Q of +547 mb (Stone, IAEA, INDC(NDS)-0833, 2021). A site's number counts its element's sites in the structure's order.", "At Au1 the isomer shift comes out as −0.69 mm/s.", "At Au1, a coarser mesh of k-points changes the quadrupole splitting by 0.02 mm/s.", "At Au2 the isomer shift comes out as −0.85 mm/s.", "At Au3 the isomer shift comes out as −0.84 mm/s.", "At Au3, a coarser mesh of k-points changes the quadrupole splitting by 0.05 mm/s.", "At Au4 the isomer shift comes out as −0.83 mm/s.", "At Au4, a coarser mesh of k-points changes the quadrupole splitting by 0.08 mm/s.", "At Au5 the isomer shift comes out as −0.11 mm/s.", "At Au5, a coarser mesh of k-points changes the quadrupole splitting by 0.08 mm/s.", "At Au6 the isomer shift comes out as −0.95 mm/s.", "At Au6, a coarser mesh of k-points changes the quadrupole splitting by 0.04 mm/s.", "So its gradient, in 10²¹ V/m², isn't given as a value: Vzz = +1.39 along a and η = 0.25.", "At Au7 the isomer shift comes out as −0.49 mm/s.", "At Au7, a coarser mesh of k-points changes the quadrupole splitting by 0.07 mm/s.", "By Löwdin's projections in the DFT code, Au4's d orbitals hold 9.77 electrons, and dxy + dx²−y² − (dxz + dyz)/2 − dz² is +0.01, with z along the axis of Vzz; Au5's d orbitals hold 9.74 electrons, and dxy + dx²−y² − (dxz + dyz)/2 − dz² is +0.04, with z along the axis of Vzz; Au7's d orbitals hold 9.76 electrons, and dxy + dx²−y² − (dxz + dyz)/2 − dz² is +0.02, with z along the axis of Vzz. These counts move charge from anions to cations, so they compare only between sites with like neighbours, and to about 0.03 electron. A positive imbalance makes Vzz more positive, but uneven p orbitals, which aren't counted, often outweigh it.", "The isomer shift is against a source in Pt, from the density at the nucleus by a straight line that is fitted to the measured shifts of 12 sites. It misses those by nearly a fifth of their range, so the shift isn't given as a value."]}, "run_times": {"this_property": ["r²SCAN single point with electric field gradients (16 atoms, 847 k-points): 95 s on 16 vCPUs (Intel Xeon).", "r²SCAN single point with electric field gradients on a coarser k-mesh as a check (16 atoms, 336 k-points): 3.3 min on 4 vCPUs (Intel Xeon).", "r²SCAN single point (16 atoms, 864 k-points): 1.8 min on 16 vCPUs (Intel Xeon).", "Together these used 67 vCPU-minutes."]}}